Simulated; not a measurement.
{"formula": "Na4PbSi2Se6", "space_group": "C2", "property": "orbital make-up of the electronic states", "method": {"name": "r²SCAN+rVV10, with Löwdin's projections of the states", "program": "our DFT code", "known_error": "In our tests on 61 crystals, our DFT code and VASP agreed within 0.05 eV on a centre and 1 point on a share nine times in ten, but another choice of orbitals often changes a share by 10 to 60% of itself, and typically moves a centre by 0.1 eV, or by 0.3 for an early metal's d and 0.7 for a metal's p."}, "notes": ["Our DFT code projects the states on free atoms' orbitals, made orthogonal by Löwdin's method, and our own script averages over energy, so counts and shares are approximate.", "A shell's centre is the mean energy of the middle 80% of its filled states, over all its element's atoms, and its marks are the means around their 10% and 90% points. Its count includes its share of the bonds, so a formally empty shell has one too.", "Energies are from the valence-band top, and states are counted down to −17 eV. A shell may have gaps between its marks, so its centre is a mean and needn't be a level. Weight in a distant band can pull a mark far out, and the centre too.", "The shares of the highest filled and the lowest empty state are means over any states that are degenerate with them. Those within 0.3 eV can differ, since a flatter band nearby can outweigh that state.", "The rest of the states lies in shells that aren't named, such as most elements' outer s, or in no orbital, as between the atoms. Most metals' empty p shells aren't projected on, so their neighbours' counts and shares take in part of that weight.", "These states are calculated without spin–orbit coupling, which would split Pb 6p and Se 4p.", "The remaining notes are on the crystal's structure and ground state.", "The gap in r²SCAN+rVV10 is typically 20 to 30% too narrow, by our tests.", "With spin–orbit coupling a gap in r²SCAN+rVV10 is usually too narrow, so it needn't be nearer the real one than the gap without."], "structure": {"cell": {"a": 7.034, "b": 12.147, "c": 7.873, "beta": 107.39}, "sites": [["Na", "2a", 0, 0, 0], ["Na", "2a", 0, 0.3206, 0], ["Na", "2a", 0, 0.6498, 0], ["Na", "2b", 0, 0.4893, 0.5], ["Pb", "2b", 0, 0.1585, 0.5], ["Si", "4c", 0.0503, 0.8239, 0.6551], ["Se", "4c", 0.2263, 0.8261, 0.2512], ["Se", "4c", 0.2326, 0.6673, 0.747], ["Se", "4c", 0.2408, 0.9771, 0.7492]], "relaxed_in": "r²SCAN+rVV10", "starting_structure": "a calculated one from the Materials Project"}, "values": {"filled_shells": {"Pb 6s": {"electrons_per_atom": 2.0, "centre_eV": -7.04, "lower_mark_eV": -8.8, "upper_mark_eV": -1.1}, "Pb 6p": {"electrons_per_atom": 1.6, "centre_eV": null, "lower_mark_eV": null, "upper_mark_eV": -1.6}, "Si 3p": {"electrons_per_atom": 2.4, "centre_eV": null, "lower_mark_eV": null, "upper_mark_eV": -2.0}, "Se 4p": {"electrons_per_atom": 4.8, "centre_eV": -2.17, "lower_mark_eV": -4.8, "upper_mark_eV": -0.8}}, "shares_within_0.3_eV_of_the_valence_band_top_percent": {"Se 4p": 80, "Pb 6s": 11, "Si 3p": 3, "Pb 6p": 1, "the rest": 6}, "shares_within_0.3_eV_of_the_conduction_band_bottom_percent": {"Pb 6p": 35, "Se 4p": 20, "Si 3p": 10, "the rest": 35}, "shares_of_the_highest_filled_state_percent": {"Se 4p": 80, "Pb 6s": 10, "Si 3p": 3, "the rest": 7}, "shares_of_the_lowest_empty_state_percent": {"Pb 6p": 38, "Se 4p": 18, "Si 3p": 8, "the rest": 35}}, "ground_state": {"method": "r²SCAN+rVV10", "program": "our DFT code", "energy_above_hull_meV_per_atom": 0, "magnetic_order": "none"}, "notes_on_the_results": {"notes": ["Part of Pb 6p lies far down, among the s bands, which pull its lower mark down to −11.1 eV, and can pull its centre too, which comes out at −3.37 eV, so neither is given as a value.", "Part of Si 3p lies far down, among the s bands, which pull its lower mark down to −12.6 eV, and can pull its centre too, which comes out at −5.35 eV, so neither is given as a value."]}, "run_times": {"this_property": ["Our DFT code, r²SCAN+rVV10 single point with density of states (13 atoms, 100 k-points, 800-point k-mesh for the density of states): 66 s on 16 vCPUs (AMD EPYC)."]}}